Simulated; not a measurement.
{"subject": "Diffusion of H along the Σ19 (331)[1-10] symmetric tilt boundary of Cu (fcc)", "series": ["Solutes and the host's own atoms diffusing along the Σ19 (331)[1-10] symmetric tilt boundary of Cu (fcc), in which the moving element changes", "Diffusion of H along grain boundaries of Cu (fcc), in which the boundary changes", "Diffusion of H along the Σ19 (331)[1-10] symmetric tilt boundary of metals, in which the host changes"], "method": "Plane-wave PAW r²SCAN, at a cutoff of 510 eV, with no spin–orbit coupling, zero-point energy, tunnelling or entropy. The periodic cell has 224 sites and one defect, 10.1 Å from its images. Its size is fixed, as are the atoms at its second boundary, 11.7 Å away. The perfect crystal's cell has 108 sites, and meshes that are about as dense. A learned potential proposed the defect's forms and the hops between them, some of several atoms at once, within about 4.5 Å of the boundary. An optimiser of ours then relaxed on r²SCAN's forces the forms that might be lowest, and the forms and saddles of the lowest routes, aiming at 0.03 eV/Å, on 4 k-points and with a Gaussian smearing of 0.25 eV. Those runs had no spin. Hops in which atoms pass from site to site in a ring round the cell were left out. Each relaxed hop was traced from end to end, in steps that move no atom by more than about 0.7 Å, so a short one may have no points but its ends and its top. No frequencies were calculated. Each energy is a single point on 24 k-points, with a search for lower electronic states, extrapolated from a smearing of 0.15 eV. There the program solves a few k-points and interpolates to the rest, and the search's trials take a coarser mesh. The other methods are such single points on r²SCAN's deciding structures, on 24 k-points, scaled to their own volume of Cu: PBEsol (480 eV, lengths × 0.9964) and RPBE (480 eV, lengths × 1.0269). Lengths, charges and moments are r²SCAN's. A route is a chain of hops that carries H on without end, at least partly along the named direction, and its migration barrier is its highest point over that defect's lowest form. Each activation energy counts from the lowest state in its own cell, so where the boundary binds the mover it can have a higher one than the crystal and still carry more. An activation energy adds the cost of forming that defect from the lowest state of H in the same cell, with the host's atoms taken from or given to the perfect crystal. H was made to travel only as an interstitial.", "known_errors": "In random cases without a gap, a second search, twice as hard and on another potential, changed the easiest direction's value by 0.03 eV on average (2% of the mean value), and by over 0.1 eV in 4 of 32, and the other direction's by 0.02 eV on average (1% of the mean value), and by over 0.1 eV in 3 of 32. In tests, mostly of metals' grain boundaries, a new search in a cell of about twice the area changed the easiest direction's value by 0.15 eV on average (8% of the mean value), and by over 0.1 eV in 7 of 12, and the other direction's by 0.13 eV on average (6% of the mean value), and by over 0.1 eV in 3 of 11. One ordered boundary or interface at 0 K isn't a real one, which is more disordered and has many routes.", "lab_check": "This sort missed its lab check, of activation energies in metals. Differences between guests in one metal were off by 0.41 eV, or 148% of their measured size. Differences between metals' self-diffusion were off by 0.50 eV, or 54% of their measured size. Most guests' measurements are of the triple product, which includes segregation, and were compared with the route's top over the guest in the perfect crystal. The median of three of our higher-energy boundaries stood for a polycrystal. Each was taken in its easiest direction, though a real polycrystal needs the harder ones too.", "clean_boundary": {"method": "r²SCAN", "crystal": "fcc", "sigma": 19, "disorientation_deg": 26.53, "energy_J_m2": 0.893, "excess_volume_A": 0.22, "work_of_separation_J_m2": 2.73, "roomiest_hole_radius_A": 2.01, "roomiest_hole_radius_in_the_bulk_A": 1.79, "repeat_in_coincidence_cells": 2, "found_by": "A search of 4,883 trials on interatomic potentials, ranked by the learned PET-MAD, varied the grains' slide, the boundary's number of atoms and its repeat, at the crystal's composition. r²SCAN relaxed the lowest candidates, and this is the lowest of those that ended soundly, or the simplest that ties with it. Another form lies within 3% of its energy."}, "in_the_perfect_crystal": [{"defect": "H on a site", "searched": {"PET-MAD": {"starts": 5, "forms": 1}, "r²SCAN": {"forms": 1}}, "forms": [{"form": "A", "H": {"neighbours_A": {"Cu": [1.69, 1.69, 1.69]}, "next_atom_beyond_those_A": 2.79, "Voronoi_volume_A3": 10.0, "from_the_nearest_Cu_site_A": 1.2, "Bader_charge_e": -0.24}, "over_the_lowest_form_eV": {"r²SCAN": 0.0}}], "lowest_form_over_the_lowest_state_of_H_here_eV": {"r²SCAN": 0.96, "PBEsol": 1.08, "RPBE": 0.84}}, {"defect": "H as an interstitial", "searched": {"PET-MAD": {"starts": 23, "forms": 2, "paths": 8}, "r²SCAN": {"forms": 2, "paths": 1}}, "forms": [{"form": "A", "H": {"neighbours_A": {"Cu": [1.83, 1.83, 1.83, 1.83, 1.83, 1.83]}, "next_atom_beyond_those_A": 3.11, "Voronoi_volume_A3": 6.1, "Bader_charge_e": -0.28}, "over_the_lowest_form_eV": {"r²SCAN": 0.0}}, {"form": "B", "H": {"neighbours_A": {"Cu": [1.64, 1.64, 1.64, 1.64]}, "next_atom_beyond_those_A": 2.98, "Voronoi_volume_A3": 7.0, "Bader_charge_e": -0.3}, "over_the_lowest_form_eV": {"r²SCAN": 0.21}}], "lowest_form_over_the_lowest_state_of_H_here_eV": {"r²SCAN": 0.0, "PBEsol": 0.0, "RPBE": 0.0}, "main_hops": [{"hop": 1, "between_forms": ["A", "B"], "atoms_that_move_A": [["H", 1.54]], "H_at_the_top": {"neighbours_A": {"Cu": [1.59, 1.59, 1.59]}, "next_atom_beyond_those_A": 2.13, "Voronoi_volume_A3": 6.9, "Bader_charge_e": -0.27}, "top_over_its_two_ends_eV": {"r²SCAN": [0.36, 0.15]}, "top_over_the_lowest_form_eV": {"r²SCAN": 0.36}}], "lowest_route_in_any_direction": {"hops_in_a_repeat": 2, "repeat_A": 2.53, "highest_hop": 1, "migration_barrier_eV": {"r²SCAN": 0.36, "PBEsol": 0.4, "RPBE": 0.31}}}], "at_the_boundary": [{"defect": "H on a site", "searched": {"PET-MAD": {"starts": 27, "forms": 13}, "r²SCAN": {"forms": 5}}, "forms": [{"form": "A", "H": {"height_A": 1.58, "neighbours_A": {"Cu": [1.68, 1.68, 1.71]}, "next_atom_beyond_those_A": 2.75, "Voronoi_volume_A3": 10.2, "from_the_nearest_Cu_site_A": 0.98, "Bader_charge_e": -0.26}, "over_the_lowest_form_eV": {"r²SCAN": 0.0}}, {"form": "B", "H": {"height_A": 0.47, "neighbours_A": {"Cu": [1.83, 1.84, 1.85, 1.85]}, "next_atom_beyond_those_A": 2.56, "Voronoi_volume_A3": 9.6, "from_the_nearest_Cu_site_A": 1.33, "Bader_charge_e": -0.24}, "over_the_lowest_form_eV": {"r²SCAN": 0.0}}, {"form": "C", "H": {"height_A": 0.25, "neighbours_A": {"Cu": [1.68, 1.73, 1.81, 1.93]}, "next_atom_beyond_those_A": 2.5, "Voronoi_volume_A3": 8.3, "from_the_nearest_Cu_site_A": 1.63, "Bader_charge_e": -0.29}, "host_atoms_well_off_their_sites": 1, "over_the_lowest_form_eV": {"r²SCAN": 0.02}}], "lowest_form_over_the_lowest_state_of_H_here_eV": {"r²SCAN": 0.82, "PBEsol": 0.85, "RPBE": 0.69}}, {"defect": "H as an interstitial", "searched": {"PET-MAD": {"starts": 85, "forms": 36, "paths": 324}, "r²SCAN": {"forms": 7, "paths": 6, "further_tops_looked_at": 13}}, "forms": [{"form": "A", "H": {"height_A": 0.97, "neighbours_A": {"Cu": [1.78, 1.78, 1.79, 1.79, 1.86]}, "next_atom_beyond_those_A": 2.86, "Voronoi_volume_A3": 7.5, "Bader_charge_e": -0.29}, "over_the_lowest_form_eV": {"r²SCAN": 0.0}}, {"form": "B", "H": {"height_A": 0.55, "neighbours_A": {"Cu": [1.71, 1.77, 1.77, 1.78]}, "next_atom_beyond_those_A": 2.3, "Voronoi_volume_A3": 8.3, "Bader_charge_e": -0.27}, "over_the_lowest_form_eV": {"r²SCAN": 0.04}}, {"form": "C", "H": {"height_A": 0.24, "neighbours_A": {"Cu": [1.73, 1.73, 1.8, 1.84]}, "next_atom_beyond_those_A": 2.53, "Voronoi_volume_A3": 8.0, "Bader_charge_e": -0.25}, "over_the_lowest_form_eV": {"r²SCAN": 0.14}}, {"form": "D", "H": {"height_A": 2.11, "neighbours_A": {"Cu": [1.79, 1.8, 1.82, 1.82, 1.87, 1.89]}, "next_atom_beyond_those_A": 3.07, "Voronoi_volume_A3": 6.2, "Bader_charge_e": -0.28}, "over_the_lowest_form_eV": {"r²SCAN": 0.22}}, {"form": "E", "H": {"height_A": 1.47, "neighbours_A": {"Cu": [1.67, 1.69, 1.7, 1.7]}, "next_atom_beyond_those_A": 2.26, "Voronoi_volume_A3": 7.0, "Bader_charge_e": -0.31}, "over_the_lowest_form_eV": {"r²SCAN": 0.22}}, {"form": "F", "H": {"height_A": 2.16, "neighbours_A": {"Cu": [1.66, 1.67, 1.67, 1.69]}, "next_atom_beyond_those_A": 2.67, "Voronoi_volume_A3": 7.2, "Bader_charge_e": -0.31}, "over_the_lowest_form_eV": {"r²SCAN": 0.34}}], "lowest_form_over_the_lowest_state_of_H_here_eV": {"r²SCAN": 0.0, "PBEsol": 0.0, "RPBE": 0.0}, "main_hops": [{"hop": 1, "between_forms": ["A", "B"], "atoms_that_move_A": [["H", 2.18]], "H_at_the_top": {"height_A": 0.0, "neighbours_A": {"Cu": [1.67, 1.81, 1.88]}, "next_atom_beyond_those_A": 2.23, "Voronoi_volume_A3": 8.3, "Bader_charge_e": -0.23}, "top_over_its_two_ends_eV": {"r²SCAN": [0.16, 0.12]}, "top_over_the_lowest_form_eV": {"r²SCAN": 0.16}}, {"hop": 2, "between_forms": ["A", "E"], "atoms_that_move_A": [["H", 1.54]], "H_at_the_top": {"height_A": 1.3, "neighbours_A": {"Cu": [1.62, 1.63, 1.64]}, "next_atom_beyond_those_A": 2.17, "Voronoi_volume_A3": 7.3, "Bader_charge_e": -0.29}, "top_over_its_two_ends_eV": {"r²SCAN": [0.33, 0.11]}, "top_over_the_lowest_form_eV": {"r²SCAN": 0.33}}, {"hop": 3, "between_forms": ["F", "E"], "atoms_that_move_A": [["H", 1.61]], "H_at_the_top": {"height_A": 1.64, "neighbours_A": {"Cu": [1.67, 1.67, 1.7, 2.03, 2.09]}, "next_atom_beyond_those_A": 2.83, "Voronoi_volume_A3": 7.3, "Bader_charge_e": -0.29}, "top_over_its_two_ends_eV": {"r²SCAN": [0.07, 0.19]}, "top_over_the_lowest_form_eV": {"r²SCAN": 0.41}}, {"hop": 4, "between_forms": ["F", "D"], "atoms_that_move_A": [["H", 1.52]], "H_at_the_top": {"height_A": 2.07, "neighbours_A": {"Cu": [1.63, 1.63, 1.64]}, "next_atom_beyond_those_A": 2.23, "Voronoi_volume_A3": 7.2, "Bader_charge_e": -0.27}, "top_over_its_two_ends_eV": {"r²SCAN": [0.17, 0.28]}, "top_over_the_lowest_form_eV": {"r²SCAN": 0.51}}, {"hop": 5, "between_forms": ["C", "D"], "atoms_that_move_A": [["H", 2.0]], "H_at_the_top": {"height_A": 1.24, "neighbours_A": {"Cu": [1.56, 1.56, 1.58]}, "next_atom_beyond_those_A": 2.48, "Voronoi_volume_A3": 7.7, "Bader_charge_e": -0.27}, "top_over_its_two_ends_eV": {"r²SCAN": [0.45, 0.37]}, "top_over_the_lowest_form_eV": {"r²SCAN": 0.59}}], "lowest_route_along_[1-10]": {"hops_in_a_repeat": 2, "repeat_A": {"[1-10]": 2.53, "[11-6]": 0.0}, "highest_hop": 1, "migration_barrier_eV": {"r²SCAN": 0.16, "PBEsol": 0.12, "RPBE": 0.14}}, "lowest_route_along_[11-6]": {"hops_in_a_repeat": 12, "repeat_A": {"[1-10]": 10.11, "[11-6]": 11.02}, "highest_hop": 5, "migration_barrier_eV": {"r²SCAN": 0.59, "PBEsol": 0.64, "RPBE": 0.5}}}], "result": {"in the perfect crystal": {"carried_in_r²SCAN_by": "H as an interstitial", "activation_energy_eV": {"r²SCAN": 0.36, "PBEsol": 0.4, "RPBE": 0.31}}, "along [1-10]": {"carried_in_r²SCAN_by": "H as an interstitial", "activation_energy_eV": {"r²SCAN": 0.16, "PBEsol": 0.12, "RPBE": 0.14}}, "along [11-6]": {"carried_in_r²SCAN_by": "H as an interstitial", "activation_energy_eV": {"r²SCAN": 0.59, "PBEsol": 0.64, "RPBE": 0.5}}, "segregation_energy_eV_negative_if_bound": {"r²SCAN": -0.26, "PBEsol": -0.23, "RPBE": -0.2}, "easiest_top_over_the_lowest_state_in_the_perfect_crystal_eV": {"r²SCAN": -0.1, "PBEsol": -0.11, "RPBE": -0.06}, "easiest_direction_less_the_perfect_crystal_eV": {"r²SCAN": -0.2, "PBEsol": -0.29, "RPBE": -0.17}, "agreement": "The methods agree on the sign. In r²SCAN, PBEsol and RPBE the activation energy is lower along the boundary. They span 0.12 eV, or 41% of the largest.", "with_the_segregation_energy_counted": {"about": "That difference plus the segregation energy is the change in the activation energy of the flux of H, while it's dilute and in equilibrium with the perfect crystal. A strongly bound one soon fills its sites, and then gains less.", "easiest_direction_less_the_perfect_crystal_eV": {"r²SCAN": -0.46, "PBEsol": -0.52, "RPBE": -0.37}, "agreement": "The methods agree on the sign. In r²SCAN, PBEsol and RPBE that flux has a lower activation energy along the boundary. They span 0.15 eV, or 29% of the largest."}, "log10_rates": {"about": "The common logarithm of (kT/h) exp(−E/kT), per second, with that activation energy as E. The prefactor is assumed, and entropies and correlation are left out, so it may be off by a few powers of ten.", "at_100_C": {"easiest direction": {"r²SCAN": 10.7, "PBEsol": 11.3, "RPBE": 11.0, "spread": 0.6}, "perfect crystal": {"r²SCAN": 8.0, "PBEsol": 7.5, "RPBE": 8.7, "spread": 1.2}}, "at_400_C": {"easiest direction": {"r²SCAN": 11.9, "PBEsol": 12.2, "RPBE": 12.1, "spread": 0.3}, "perfect crystal": {"r²SCAN": 10.5, "PBEsol": 10.2, "RPBE": 10.8, "spread": 0.6}}}}, "structures": {"of": "H as an interstitial, at the boundary, relaxed in r²SCAN", "cell_A": [[10.1135, 0.0, 0.0], [5.0567, 11.0209, 0.0], [0.0, 0.0, 23.4153]], "boundary_at_z_A": 11.71, "symbols": "Cu Cu Cu Cu Cu Cu Cu Cu Cu Cu Cu Cu Cu Cu Cu Cu Cu Cu Cu Cu Cu Cu Cu Cu Cu Cu Cu Cu Cu Cu Cu Cu Cu Cu Cu Cu Cu Cu Cu Cu Cu Cu Cu Cu Cu Cu Cu Cu Cu Cu Cu Cu Cu Cu Cu Cu Cu Cu Cu Cu Cu Cu Cu Cu Cu Cu Cu Cu Cu Cu Cu Cu Cu Cu Cu Cu Cu Cu Cu Cu Cu Cu Cu Cu Cu Cu Cu Cu Cu Cu Cu Cu Cu Cu Cu Cu Cu Cu Cu Cu Cu Cu Cu Cu Cu Cu Cu Cu Cu Cu Cu Cu Cu Cu Cu Cu Cu Cu Cu Cu Cu Cu Cu Cu Cu Cu Cu Cu Cu Cu Cu Cu Cu Cu Cu Cu Cu Cu Cu Cu Cu Cu Cu Cu Cu Cu Cu Cu Cu Cu Cu Cu Cu Cu Cu Cu Cu Cu Cu Cu Cu Cu Cu Cu Cu Cu Cu Cu Cu Cu Cu Cu Cu Cu Cu Cu Cu Cu Cu Cu Cu Cu Cu Cu Cu Cu Cu Cu Cu Cu Cu Cu Cu Cu Cu Cu Cu Cu Cu Cu Cu Cu Cu Cu Cu Cu Cu Cu Cu Cu Cu Cu Cu Cu Cu Cu Cu Cu Cu Cu Cu Cu Cu Cu H", "lowest_form_A": [[1.26, 10.59, 0.04], [1.26, 7.37, 0.92], [0.0, 1.46, 1.1], [1.26, 3.48, 1.74], [0.0, 9.27, 1.76], [0.0, 3.76, 21.65], [1.26, 8.99, 21.68], [0.0, 6.97, 22.31], [1.26, 1.86, 22.49], [1.26, 5.08, 23.37], [3.79, 10.59, 0.04], [3.79, 7.37, 0.92], [2.53, 1.46, 1.1], [3.79, 3.48, 1.74], [2.53, 9.27, 1.76], [2.53, 3.76, 21.65], [3.79, 8.99, 21.68], [2.53, 6.97, 22.31], [3.79, 1.86, 22.49], [3.79, 5.08, 23.37], [6.32, 10.59, 0.04], [6.32, 7.37, 0.92], [5.06, 1.46, 1.1], [6.32, 3.48, 1.74], [5.06, 9.27, 1.76], [5.06, 3.76, 21.65], [6.32, 8.99, 21.68], [5.06, 6.97, 22.31], [6.32, 1.86, 22.49], [6.32, 5.08, 23.37], [8.85, 10.59, 0.04], [8.85, 7.37, 0.92], [7.58, 1.46, 1.1], [8.85, 3.48, 1.74], [7.58, 9.27, 1.76], [7.58, 3.76, 21.65], [8.85, 8.99, 21.68], [7.58, 6.97, 22.31], [8.85, 1.86, 22.49], [8.85, 5.08, 23.37], [-0.0, 5.63, 2.31], [1.26, 0.13, 2.71], [1.26, 7.7, 3.34], [-0.0, 2.15, 3.48], [1.26, 4.24, 4.11], [-0.0, 9.69, 4.28], [0.0, 6.26, 4.92], [1.26, 0.69, 5.14], [-0.0, 2.75, 5.85], [1.26, 8.26, 5.85], [1.26, 4.81, 6.56], [0.0, 10.26, 6.78], [-0.0, 6.83, 7.42], [1.26, 1.26, 7.57], [0.0, 3.34, 8.22], [1.27, 8.82, 8.36], [1.26, 5.37, 8.98], [0.01, 10.88, 9.38], [0.0, 7.24, 9.93], [1.24, 2.02, 9.96], [-0.0, 4.05, 10.61], [1.26, 9.15, 10.78], [1.26, 5.94, 11.67], [1.24, 0.41, 11.79], [1.26, 3.67, 12.64], [0.0, 9.55, 12.81], [1.26, 7.53, 13.45], [-0.0, 1.76, 13.48], [-0.0, 5.39, 14.03], [1.26, 10.89, 14.42], [1.26, 3.32, 15.06], [-0.0, 8.86, 15.2], [1.26, 6.77, 15.83], [-0.0, 1.32, 15.99], [-0.0, 4.76, 16.63], [1.26, 10.33, 16.86], [-0.0, 8.27, 17.57], [1.26, 2.75, 17.57], [1.26, 6.2, 18.27], [-0.0, 0.75, 18.5], [-0.0, 4.18, 19.13], [1.26, 9.76, 19.3], [-0.0, 7.67, 19.93], [1.26, 2.19, 20.08], [1.26, 5.64, 20.7], [0.0, 0.12, 21.1], [2.53, 5.63, 2.31], [3.79, 0.13, 2.71], [3.79, 7.7, 3.34], [2.53, 2.15, 3.48], [3.79, 4.24, 4.11], [2.53, 9.69, 4.28], [2.53, 6.26, 4.92], [3.79, 0.69, 5.14], [2.53, 2.75, 5.85], [3.79, 8.26, 5.85], [3.79, 4.81, 6.56], [2.53, 10.26, 6.79], [2.53, 6.82, 7.42], [3.8, 1.26, 7.57], [2.53, 3.34, 8.22], [3.79, 8.82, 8.36], [3.79, 5.37, 8.98], [2.53, 10.89, 9.4], [2.53, 7.24, 9.94], [3.82, 2.02, 9.96], [2.53, 4.07, 10.61], [3.79, 9.15, 10.78], [3.8, 5.94, 11.67], [3.82, 0.41, 11.78], [3.8, 3.67, 12.64], [2.53, 9.55, 12.81], [3.79, 7.53, 13.45], [2.53, 1.77, 13.51], [2.53, 5.39, 14.03], [3.79, 10.89, 14.42], [3.79, 3.32, 15.06], [2.53, 8.86, 15.2], [3.79, 6.77, 15.83], [2.53, 1.32, 16.0], [2.53, 4.76, 16.64], [3.79, 10.33, 16.86], [2.53, 8.27, 17.57], [3.79, 2.75, 17.57], [3.79, 6.2, 18.27], [2.53, 0.75, 18.5], [2.53, 4.18, 19.13], [3.79, 9.76, 19.3], [2.53, 7.67, 19.93], [3.79, 2.19, 20.08], [3.79, 5.64, 20.7], [2.53, 0.12, 21.1], [5.06, 5.63, 2.31], [6.32, 0.13, 2.72], [6.32, 7.7, 3.34], [5.06, 2.15, 3.48], [6.32, 4.24, 4.11], [5.06, 9.69, 4.28], [5.06, 6.26, 4.92], [6.32, 0.69, 5.15], [5.06, 2.75, 5.85], [6.32, 8.26, 5.85], [6.32, 4.81, 6.56], [5.06, 10.26, 6.78], [5.06, 6.83, 7.42], [6.32, 1.25, 7.59], [5.06, 3.34, 8.22], [6.32, 8.82, 8.37], [6.32, 5.37, 8.99], [5.04, 10.88, 9.38], [5.05, 7.24, 9.94], [6.32, 2.02, 9.98], [5.06, 4.05, 10.61], [6.31, 9.14, 10.79], [6.32, 5.94, 11.66], [6.32, 0.42, 11.75], [6.32, 3.66, 12.64], [5.05, 9.55, 12.81], [6.31, 7.53, 13.45], [5.06, 1.76, 13.48], [5.06, 5.39, 14.03], [6.32, 10.89, 14.42], [6.32, 3.32, 15.05], [5.06, 8.86, 15.2], [6.32, 6.77, 15.83], [5.06, 1.32, 15.99], [5.06, 4.76, 16.63], [6.32, 10.33, 16.85], [5.06, 8.26, 17.57], [6.32, 2.75, 17.56], [6.32, 6.2, 18.27], [5.06, 0.75, 18.5], [5.06, 4.18, 19.13], [6.32, 9.76, 19.3], [5.06, 7.67, 19.93], [6.32, 2.19, 20.08], [6.32, 5.64, 20.7], [5.06, 0.12, 21.1], [7.58, 5.63, 2.31], [8.85, 0.13, 2.72], [8.85, 7.7, 3.34], [7.58, 2.15, 3.48], [8.85, 4.24, 4.11], [7.58, 9.69, 4.28], [7.58, 6.25, 4.92], [8.85, 0.69, 5.15], [7.58, 2.75, 5.85], [8.85, 8.26, 5.85], [8.85, 4.81, 6.56], [7.58, 10.26, 6.78], [7.59, 6.83, 7.42], [8.85, 1.25, 7.59], [7.58, 3.34, 8.22], [8.85, 8.82, 8.37], [8.85, 5.37, 8.98], [7.58, 10.86, 9.35], [7.58, 7.25, 9.93], [8.84, 2.02, 9.98], [7.58, 4.05, 10.61], [8.85, 9.13, 10.79], [8.85, 5.94, 11.66], [8.85, 0.42, 11.75], [8.85, 3.66, 12.64], [7.58, 9.53, 12.82], [8.85, 7.52, 13.45], [7.58, 1.75, 13.47], [7.58, 5.39, 14.03], [8.85, 10.89, 14.42], [8.85, 3.32, 15.05], [7.58, 8.86, 15.2], [8.85, 6.77, 15.83], [7.58, 1.32, 15.99], [7.58, 4.76, 16.63], [8.85, 10.33, 16.85], [7.58, 8.27, 17.57], [8.85, 2.75, 17.56], [8.85, 6.2, 18.27], [7.58, 0.75, 18.5], [7.58, 4.18, 19.13], [8.85, 9.76, 19.3], [7.58, 7.67, 19.93], [8.85, 2.19, 20.08], [8.85, 5.64, 20.7], [7.58, 0.12, 21.1], [2.53, 1.08, 10.73]], "top_of_the_easiest_route_A": [[1.26, 10.59, 0.04], [1.26, 7.37, 0.92], [0.0, 1.46, 1.1], [1.26, 3.48, 1.74], [0.0, 9.27, 1.76], [0.0, 3.76, 21.65], [1.26, 8.99, 21.68], [0.0, 6.97, 22.31], [1.26, 1.86, 22.49], [1.26, 5.08, 23.37], [3.79, 10.59, 0.04], [3.79, 7.37, 0.92], [2.53, 1.46, 1.1], [3.79, 3.48, 1.74], [2.53, 9.27, 1.76], [2.53, 3.76, 21.65], [3.79, 8.99, 21.68], [2.53, 6.97, 22.31], [3.79, 1.86, 22.49], [3.79, 5.08, 23.37], [6.32, 10.59, 0.04], [6.32, 7.37, 0.92], [5.06, 1.46, 1.1], [6.32, 3.48, 1.74], [5.06, 9.27, 1.76], [5.06, 3.76, 21.65], [6.32, 8.99, 21.68], [5.06, 6.97, 22.31], [6.32, 1.86, 22.49], [6.32, 5.08, 23.37], [8.85, 10.59, 0.04], [8.85, 7.37, 0.92], [7.58, 1.46, 1.1], [8.85, 3.48, 1.74], [7.58, 9.27, 1.76], [7.58, 3.76, 21.65], [8.85, 8.99, 21.68], [7.58, 6.97, 22.31], [8.85, 1.86, 22.49], [8.85, 5.08, 23.37], [0.0, 5.63, 2.31], [1.26, 0.13, 2.72], [1.26, 7.7, 3.34], [0.0, 2.15, 3.48], [1.27, 4.24, 4.12], [0.0, 9.69, 4.28], [0.0, 6.25, 4.92], [1.27, 0.69, 5.15], [0.0, 2.75, 5.86], [1.27, 8.26, 5.85], [1.27, 4.81, 6.56], [0.0, 10.26, 6.78], [0.01, 6.83, 7.42], [1.27, 1.25, 7.6], [0.02, 3.33, 8.24], [1.27, 8.82, 8.36], [1.27, 5.37, 8.98], [0.01, 10.88, 9.39], [0.0, 7.25, 9.93], [1.3, 2.02, 10.0], [0.0, 4.06, 10.6], [1.26, 9.14, 10.78], [1.27, 5.95, 11.66], [1.22, 0.37, 11.76], [1.26, 3.68, 12.64], [-0.02, 9.55, 12.81], [1.25, 7.53, 13.45], [-0.03, 1.75, 13.49], [-0.01, 5.39, 14.03], [1.25, 10.89, 14.42], [1.25, 3.32, 15.05], [-0.01, 8.86, 15.19], [1.26, 6.77, 15.83], [-0.01, 1.32, 15.99], [-0.0, 4.76, 16.63], [1.26, 10.33, 16.85], [-0.0, 8.27, 17.56], [1.26, 2.75, 17.56], [1.26, 6.2, 18.27], [-0.0, 0.75, 18.5], [-0.0, 4.18, 19.13], [1.26, 9.76, 19.3], [-0.0, 7.67, 19.93], [1.26, 2.19, 20.08], [1.26, 5.64, 20.7], [-0.0, 0.12, 21.11], [2.53, 5.63, 2.31], [3.79, 0.13, 2.71], [3.79, 7.7, 3.34], [2.53, 2.15, 3.48], [3.8, 4.24, 4.11], [2.53, 9.69, 4.28], [2.53, 6.26, 4.92], [3.8, 0.69, 5.14], [2.53, 2.75, 5.85], [3.8, 8.26, 5.85], [3.8, 4.81, 6.56], [2.53, 10.26, 6.78], [2.54, 6.83, 7.42], [3.8, 1.25, 7.58], [2.54, 3.34, 8.22], [3.8, 8.82, 8.36], [3.8, 5.37, 8.98], [2.53, 10.89, 9.4], [2.53, 7.25, 9.93], [3.83, 2.02, 9.94], [2.55, 4.08, 10.6], [3.79, 9.14, 10.79], [3.8, 5.96, 11.66], [3.78, 0.41, 11.73], [3.81, 3.7, 12.66], [2.51, 9.54, 12.81], [3.78, 7.53, 13.46], [2.52, 1.76, 13.45], [2.52, 5.39, 14.04], [3.78, 10.88, 14.42], [3.78, 3.31, 15.05], [2.52, 8.86, 15.2], [3.78, 6.77, 15.84], [2.52, 1.32, 15.98], [2.52, 4.76, 16.64], [3.79, 10.33, 16.86], [2.52, 8.27, 17.57], [3.79, 2.75, 17.56], [3.79, 6.2, 18.27], [2.52, 0.75, 18.49], [2.52, 4.18, 19.13], [3.79, 9.76, 19.3], [2.53, 7.67, 19.93], [3.79, 2.19, 20.08], [3.79, 5.64, 20.7], [2.53, 0.12, 21.1], [5.06, 5.63, 2.31], [6.32, 0.13, 2.72], [6.32, 7.7, 3.34], [5.06, 2.15, 3.48], [6.32, 4.24, 4.11], [5.06, 9.69, 4.28], [5.06, 6.25, 4.91], [6.32, 0.69, 5.14], [5.06, 2.75, 5.85], [6.32, 8.26, 5.85], [6.33, 4.81, 6.56], [5.06, 10.26, 6.79], [5.06, 6.83, 7.41], [6.33, 1.25, 7.59], [5.07, 3.35, 8.22], [6.33, 8.82, 8.36], [6.33, 5.37, 8.98], [5.06, 10.88, 9.4], [5.06, 7.25, 9.93], [6.34, 2.02, 9.98], [5.07, 4.05, 10.61], [6.32, 9.14, 10.78], [6.33, 5.94, 11.66], [6.3, 0.42, 11.75], [6.33, 3.66, 12.64], [5.04, 9.54, 12.81], [6.31, 7.52, 13.46], [5.05, 1.75, 13.47], [5.06, 5.4, 14.04], [6.31, 10.88, 14.43], [6.31, 3.32, 15.05], [5.05, 8.86, 15.2], [6.32, 6.77, 15.84], [5.05, 1.32, 15.99], [5.05, 4.75, 16.63], [6.32, 10.32, 16.86], [5.05, 8.26, 17.57], [6.32, 2.75, 17.56], [6.32, 6.2, 18.27], [5.05, 0.75, 18.5], [5.05, 4.18, 19.13], [6.32, 9.76, 19.3], [5.05, 7.67, 19.93], [6.32, 2.19, 20.08], [6.32, 5.64, 20.7], [5.06, 0.12, 21.1], [7.59, 5.63, 2.31], [8.85, 0.13, 2.72], [8.85, 7.7, 3.34], [7.59, 2.15, 3.48], [8.85, 4.24, 4.12], [7.59, 9.69, 4.28], [7.59, 6.25, 4.92], [8.85, 0.69, 5.15], [7.59, 2.75, 5.86], [8.86, 8.26, 5.85], [8.86, 4.8, 6.56], [7.59, 10.26, 6.78], [7.59, 6.83, 7.41], [8.86, 1.25, 7.6], [7.6, 3.34, 8.23], [8.86, 8.82, 8.36], [8.86, 5.37, 8.98], [7.59, 10.87, 9.36], [7.59, 7.25, 9.93], [8.87, 2.02, 9.98], [7.59, 4.05, 10.6], [8.84, 9.15, 10.78], [8.85, 5.95, 11.66], [8.82, 0.41, 11.75], [8.85, 3.66, 12.64], [7.58, 9.53, 12.82], [8.84, 7.52, 13.46], [7.57, 1.75, 13.47], [7.58, 5.39, 14.03], [8.84, 10.89, 14.41], [8.84, 3.32, 15.05], [7.58, 8.86, 15.2], [8.84, 6.77, 15.83], [7.58, 1.32, 15.99], [7.58, 4.76, 16.63], [8.84, 10.33, 16.85], [7.58, 8.27, 17.57], [8.84, 2.75, 17.56], [8.85, 6.2, 18.27], [7.58, 0.75, 18.5], [7.58, 4.18, 19.13], [8.85, 9.76, 19.3], [7.58, 7.67, 19.93], [8.85, 2.19, 20.08], [8.85, 5.64, 20.7], [7.58, 0.12, 21.1], [2.06, 1.82, 11.71]]}, "run_times": ["search for forms and paths on the learned potential PET-MAD, 13 runs (108 to 225 atoms): 1 to 516 s each on 8 vCPUs (AMD EPYC, AMD EPYC 9755, Intel Xeon).", "search for forms and paths on the learned potential PET-MAD (225 atoms): 5,110 s on 16 vCPUs (Intel Xeon Platinum 8259CL).", "force constants on the learned potential PET-MAD, from which DFT's optimiser starts, 10 runs (224 to 225 atoms): 76 to 294 s each on 8 vCPUs (AMD EPYC 9755).", "r²SCAN relaxations of forms, paths and saddles in the DFT code, 13 runs (224 to 225 atoms): 14 to 74 s each on one H100.", "r²SCAN single point, with a search for lower electronic states, in the DFT code, 15 runs (108 to 225 atoms): 42 to 81 s each on one H100.", "PBEsol stresses of the perfect crystal, for its lattice, in the DFT code (1 atoms): 4 s on 16 vCPUs (AMD EPYC).", "PBEsol single point, with a search for lower electronic states, in the DFT code, 9 runs (108 to 225 atoms): 22 to 45 s each on one H100.", "RPBE stresses of the perfect crystal, for its lattice, in the DFT code (1 atoms): 5 s on 16 vCPUs (AMD EPYC).", "RPBE single point, with a search for lower electronic states, in the DFT code, 9 runs (108 to 225 atoms): 26 to 45 s each on one H100.", "r²SCAN single point, with a search for lower electronic states, in the DFT code (224 atoms): 884 s on 32 vCPUs (AMD EPYC).", "r²SCAN relaxations of forms, paths and saddles in the DFT code, 4 runs (108 to 109 atoms): 180 to 434 s each on 8 vCPUs (AMD EPYC, AMD EPYC 9755).", "r²SCAN single point, with a search for lower electronic states, in the DFT code, 4 runs (108 to 109 atoms): 494 to 592 s each on 16 vCPUs (AMD EPYC).", "PBEsol single point, with a search for lower electronic states, in the DFT code, 2 runs (109 atoms): 425 to 431 s each on 16 vCPUs (AMD EPYC 9755).", "RPBE single point, with a search for lower electronic states, in the DFT code, 2 runs (109 atoms): 459 to 917 s each on 16 vCPUs (Intel Xeon 6975P-C, Intel Xeon Platinum 8375C)."]}